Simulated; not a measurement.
{"formula": "ZnAl6", "space_group": "Cmcm", "property": "plasma frequency and Fermi velocity", "method": {"name": "r²SCAN", "program": "The DFT code and BoltzTraP2 26.3.1", "known_error": "In our tests on 28 metals, its plasma frequencies missed the measured ones by 13% in the median and were mostly too high, most of all in the magnets Fe and FeSn, at 1.7 and 2.6 times the measured."}, "notes": ["BoltzTraP2 interpolated the bands from 15887 irreducible k-points. The sums over the Fermi surface are at 300 K, without spin–orbit coupling. The plasma frequency is Drude's, unscreened. All electrons are taken to have one mean free path λ, which isn't calculated. Correlations that make electrons heavier are left out."], "values": {"plasma_frequency_eV": 8.17, "rms_fermi_velocity_1e5_m_per_s": 10.9, "resistivity_times_mean_free_path_1e-16_ohm_m2": 8.66, "lowest_plasma_frequency_eV": 7.26, "highest_plasma_frequency_eV": 8.84, "resistivity_times_mean_free_path_along_best_axis_1e-16_ohm_m2": 7.71, "resistivity_times_mean_free_path_along_worst_axis_1e-16_ohm_m2": 10.5}, "structure": {"cell": {"a": 7.808, "b": 6.14, "c": 9.602}, "sites": [["Zn", "4c", 0, 0.0009, 0.25], ["Al", "8e", 0.1889, 0, 0], ["Al", "8f", 0, 0.356, 0.6056], ["Al", "8g", 0.1934, 0.3268, 0.25]], "relaxed_in": "r²SCAN", "starting_structure": "a calculated one from the Open Quantum Materials Database"}, "ground_state": {"method": "r²SCAN", "program": "dft", "energy_above_hull_meV_per_atom": 107, "magnetic_order": "none"}, "notes_on_the_results": {"notes": ["The plasma frequency is 8.84 eV along a, 8.33 along c and 7.26 along b, with a root mean square of 8.17. On their own k-mesh, these sums have 0.35 states per eV and atom at the Fermi level.", "The resistivity times λ is 7.71 × 10⁻¹⁶ Ω m² along a, 8.27 along c and 10.5 along b, with a harmonic mean of 8.66."]}, "run_times": {"this_property": ["r²SCAN single point with band energies, 26 runs (14 atoms, 196 k-points): from 5 s (bands at 171 k-points) to 33 s (bands at 1,765 k-points) on 16 vCPUs (AMD EPYC), summing to 8.8 min.", "BoltzTraP2, band interpolation and Boltzmann transport, 5 runs (14 atoms, 10 bands): from 19 s (80 irreducible k-points) to 63 s (2,816 irreducible k-points) on 4 vCPUs (Intel Xeon), summing to 2.6 min.", "BoltzTraP2, band interpolation and Boltzmann transport, 2 runs (14 atoms, 10 bands): 3.3 min (7,733 irreducible k-points) and 18 min (15,887 irreducible k-points) on 32 vCPUs.", "Together these used 14 vCPU-hours."]}}